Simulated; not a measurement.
{"formula": "CsBaZnF6", "space_group": "Imma", "property": "effective masses", "method": {"name": "r²SCAN without spin–orbit coupling or phonons, as the bare bands' conductivity masses, averaged over each edge's carriers at 300 K", "program": "The DFT code and BoltzTraP2 26.3.1"}, "notes": ["A carrier's mass is the harmonic mean over directions.", "The distance to the next band is the least at one k-point, among the states within 0.1 eV of the edge.", "The moments are held in their order, which a real crystal may have lost at 300 K. Another order, even of nearly the same energy, can halve or double a heavy mass.", "Values are capped at 50 mₑ. A heavier mass is only rough, and the interpolation's noise can make it far too light.", "Coordinates of k are in the reciprocal axes of the conventional cell.", "The remaining notes are on the crystal's structure and ground state.", "By the formula's charges, its anions' p bands have holes, which r²SCAN tends to spread too far. A real crystal would probably trap those, on single anions or between two, and so have a wider gap.", "r²SCAN can choose the wrong magnetic order, or give one to a crystal that really has none."], "caution": "Some of these results are doubtful; see the notes after them.", "structure": {"cell": {"a": 7.896, "b": 8.343, "c": 10.281}, "sites": [["Cs", "4e", 0, 0.25, 0.5906], ["Ba", "4a", 0, 0, 0], ["Zn", "4c", 0.25, 0.25, 0.25], ["F", "4e", 0, 0.25, 0.1783], ["F", "4e", 0, 0.25, 0.8658], ["F", "16j", 0.2087, 0.0905, 0.3745]], "relaxed_in": "r²SCAN", "starting_structure": "a calculated one from the Alexandria database"}, "values": {"electron_mass_mₑ": 20, "electron_masses_by_direction_mₑ": {"along c": 13, "along b": 25, "along a": 33}, "electron_density_of_states_mass_mₑ": 11, "effective_density_of_conduction_states_at_300_K_per_cm3": 9.2e+20, "conduction_bottom_at": "zone-boundary point k = (0.5, 0, 0.5)", "distance_to_the_next_conduction_band_of_its_spin_eV": "over 5", "hole_mass_mₑ": 6.0, "hole_masses_by_direction_mₑ": {"along b": 2.0, "along a": "over 50", "along c": "over 50"}, "hole_density_of_states_mass_mₑ": 15, "effective_density_of_valence_states_at_300_K_per_cm3": 1.5e+21, "valence_top_at": "zone-boundary point k = (0, 0, 1)", "distance_to_the_next_valence_band_of_its_spin_eV": 0.01}, "ground_state": {"method": "r²SCAN", "program": "dft", "energy_above_hull_meV_per_atom": 31, "magnetic_order": "antiferromagnetic"}, "notes_on_the_results": {"notes": ["Electrons, whose edge lies at the zone-boundary point k = (0.5, 0, 0.5): 12.7 mₑ along c, 24.7 along b and 33.3 along a, with a harmonic mean of 20.1. Their density-of-states mass, with all bands and valleys, is 11.0 mₑ. At the edge's own wavevector, the next band of its spin lies 7.81 eV higher. Among the states within 0.1 eV of the edge, that vertical distance falls to about 6.35 eV.", "The valence band comes within 0.02 eV of its top at the zone-boundary point k = (0.5, 0, 0.5) too.", "Holes, whose edge lies at the zone-boundary point k = (0, 0, 1): 2.04 mₑ along b, over 110 along a and over 110 along c, with a harmonic mean of 6.00. Their band comes within 0.02 eV of that edge at the zone-boundary point k = (0.5, 0, 0.5), where the gap counts as direct. Their density-of-states mass, with all bands and valleys, is 15.1 mₑ. At the edge's own wavevector, the next band of its spin lies 0.14 eV lower. Among the states within 0.1 eV of the edge, that vertical distance falls to about 0.01 eV.", "The gap of these bands, 0.41 eV, is well under HSE06's, 1.65, so their edges may be other states than the real ones, or have other shapes."], "on_the_method": {"known_error": "We have no test on magnets or on bands as narrow as its electrons' and holes', whose masses depend strongly on the functional, and whose real carriers often hop as small polarons."}}, "run_times": {"this_property": ["r²SCAN single point with band energies, 6 runs (18 atoms, 5×5×5 k-mesh, spin-polarised): from 18 s (bands at 46 k-points) to 2.3 min (bands at 320 k-points) on 16 vCPUs, summing to 5.2 min.", "BoltzTraP2, band interpolation and Boltzmann transport (18 atoms, 8 bands, 556 irreducible k-points): 7 s on 4 vCPUs (Intel Xeon).", "Together these used 83 vCPU-minutes."]}}